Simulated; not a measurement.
{"formula": "CuInS2", "space_group": "P-4m2", "property": "point defect", "of": {"defect": "interstitial In"}, "method": {"name": "HSE06 supercell at one k-point, with the atoms relaxed from where r²SCAN left them after a search in PBEsol, and corrected for its size, with r²SCAN's changes of energy in a larger supercell of 96 atoms", "program": "VASP 6.6.1, with our DFT code for the band gap and the permittivities, and pydefect 0.10.1 for the correction", "known_error": "This sort of defect wasn't checked systematically, but donors' levels deeper than 0.1 eV were 0.3 eV from measured ones on average, and anion vacancies' 0.5 eV; those tests had no larger supercell and no relaxation in the hybrid."}, "notes": ["Charges from +3 to +1 were calculated, in a supercell of 48 atoms whose images lie 10.4 Å apart. There, at one mean-value k-point, away from Γ, VASP relaxed 16 defect structures with PBEsol, and then, with r²SCAN, the best at each charge that the defect held. A relaxation stops, often at its first step in the second functional, once it is predicted to gain under 4 meV more in the first or 8 meV in the second, and that gain is counted. One that runs out of steps may have up to 50 meV left. The size correction (after Kumagai and Oba) uses a static permittivity of 11.7 to 12.3 by axis. Across a direct gap of only 0.32 eV that permittivity may be too large, and so the correction too small.", "Each charge's spin was chosen at a k-point that splits degenerate levels, and in PBEsol unless another came close there, so a higher one may be the true one. Only its likeliest places were calculated, so a lower one may have been missed. Only the nearest neighbours are listed, so longer bonds may be left out.", "A shallow level's depth isn't the hybrid's own, since the model takes its mass and permittivity from the study in r²SCAN.", "The remaining notes are on the crystal's structure and ground state.", "r²SCAN puts Cu's and Ag's filled d levels too high, so such a compound's gap is typically 0.6 to 1.1 eV too narrow, and can close."], "caution": "Some of these results are doubtful; see the notes after them.", "structure": {"cell": {"a": 3.932, "c": 5.49}, "sites": [["Cu", "1a", 0, 0, 0], ["In", "1c", 0.5, 0.5, 0.5], ["S", "2g", 0, 0.5, 0.2222]], "relaxed_in": "r²SCAN", "starting_structure": "a calculated one from the Open Quantum Materials Database"}, "values": {"host_band_gap_eV": 1.19, "further_charges_may_be_stable": true}, "ground_state": {"method": "r²SCAN", "program": "our DFT code", "energy_above_hull_meV_per_atom": 0, "magnetic_order": "none"}, "notes_on_the_results": {"notes": ["VASP then relaxed the perfect cell and three of the defect's structures in HSE06, on the same lattice. The perfect cell's atoms moved by up to 0.04 Å, which gained 0.12 eV, and the defect's structures were given the same moves beforehand. The valence-band top is the perfect cell's highest level, moved by r²SCAN's step from its k-point to the true top. The gap of 1.19 eV is HSE06's by our DFT code on r²SCAN's structure, plus the 0.07 eV by which relaxing widened it at the cell's k-point.", "With r²SCAN, VASP also relaxed the states that are stable or nearly so in a larger supercell, of 96 atoms whose images lie 13.5 Å apart, and corrected them likewise. That changed their energies by −0.12 eV at +3, +0.01 eV at +2 and 0.00 eV at +1. HSE06 wasn't run in that cell, and its energies at those charges are given the same changes. A still larger cell might move a level by up to as much again, either way.", "As the Fermi level rises through the gap, the defect's charge goes from +3 to +1, then 0. (+3/+1) lies 0.22 eV above the valence-band top and 0.97 eV below the conduction-band bottom. It takes more than one electron at once, but there the charge +2 lies 0.02 eV higher, so near that a negative U isn't shown. (+1/0) is shallow: no supercell had that charge, and a hydrogen-like model with a calculated band mass of 0.12 free-electron masses binds it by roughly 0.011 eV. No negative state was found to be stable in the gap.", "Counting from the valence-band top, the study from r²SCAN's energies, in HSE06's gap of 1.12 eV on r²SCAN's structure, has (+3/+2) at 0.07 eV; (+2/+1) at 0.29 eV; (+1/0) shallow, about 0.011 eV from the conduction-band bottom by a hydrogen-like model.", "At a charge of +3, it has 4 S at 2.43 to 2.52 Å and 1 Cu at 2.93 Å. At a charge of +1, it has 1 S at 2.48 Å and 2 Cu at 2.64 to 2.70 Å, and one S atom has moved 1.0 Å away from it.", "The defect's own relaxation in HSE06 gained 0.07 eV at +3, 0.05 eV at +2 and 0.04 eV at +1.", "The following capture's numbers are only for information, and aren't settled, since one of its two states isn't counted as stable. At a charge of +3 the defect can capture an electron from the conduction-band bottom, which frees 0.95 eV. The atoms then rearrange, by 36.3 amu^½ Å in mass-weighted distance, and give 1.13 eV to phonons, which is more than that, so it gives off no light. Of that relaxation, 0.14 eV is the correction for the cell's size, mostly for the ions' polarisation beyond it. The motion and its forces are only those within the cell. An atom moves by 1.5 Å or more, so that distance is too long if a like site lies nearer. By the forces that set off that motion, the phonons' mean energy is 7 meV, and so the Huang–Rhys factor is 168. The two states' parabolas cross 0.01 eV up, which is the classical barrier to capture without light. Any error in HSE06's gap passes into these energies. This capture is at the level (+3/+2), 0.24 eV above the valence-band top and 0.95 eV below the conduction-band bottom. That isn't among the levels above, since the state at a charge of +2 misses being stable by 0.02 eV where it comes nearest. In that state, with one unpaired electron and 37% of the atoms' spin on one In, it has 3 S at 2.42 to 2.93 Å and 2 Cu at 2.59 to 2.66 Å, and one Cu atom has moved 0.9 Å away from it.", "No run was made at a charge of 0, so a deeper state there isn't ruled out. No run was made at a negative charge, since the search stops where PBEsol shows no level of the defect's own for more electrons, so such a state isn't ruled out. That near the valence-band top, and at so high a charge, (+3/+1) may not lie in the gap at all, given the error of the correction for the cell's size.", "Another form of this crystal is 1 meV per atom lower, so this one may be unstable to a distortion that this supercell can't hold."]}, "run_times": {"this_property": ["Our DFT code, r²SCAN single point (4 atoms, 96 k-points): 11 s on 4 vCPUs (AMD EPYC 7R43).", "Our DFT code, HSE06 single point with band energies (4 atoms, 245 k-points, bands at 4 k-points): 37 s on 16 vCPUs (AMD EPYC).", "Our DFT code, r²SCAN single point with band energies (4 atoms, 216 k-points, bands at 4 k-points): 7 s on 4 vCPUs (AMD EPYC).", "Our DFT code, r²SCAN DFPT Γ-point phonons, permittivity and Born charges with their ground state (4 atoms, 490 k-points, 5,415-point k-mesh for the density and further k-points of its own for the field's response): 2.0 min on 4 vCPUs (Intel Xeon Platinum 8488C).", "pydefect, finite-size charge corrections, 27 runs: 2 to 4 s each on 4 vCPUs, summing to 66 s.", "Its runs, timed or not, include those on the perfect crystal, and the semilocal search for the defect's structures."]}}